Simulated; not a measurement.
{"formula": "Ag6Se2F", "space_group": "C2/m", "property": "optical response and colour of a metal", "method": {"name": "r²SCAN", "program": "dft", "known_error": "In our tests on 21 metals, its reflectance near 633 nm missed the measured one by 4 percentage points in the median, but by 19 to 28 in copper, TiN and AuAl₂, and in an earlier test by 38 in VN."}, "notes": ["The spectrum is that of independent particles, without local fields or spin–orbit coupling. The free electrons' damping isn't calculated, but taken as 0.1 eV. The transitions between bands are smeared by 0.1 eV, and their lifetimes, which would smooth peaks and dips, are left out.", "A reflectance is a flat surface's at normal incidence, and the colour is that of its mirror reflection in daylight. They and ε are means over polarisations. The film is free-standing and has that mean ε, and the sunlight is AM1.5G. The sphere is far smaller than the wavelength, and a value for a range is a mean over photon energy.", "r²SCAN puts the filled d bands of Ag too high, so any transitions from them begin too low, in a true metal by some tenths of an eV.", "The lowest plasmon is taken as the first energy at which ε₁ rises through zero with an ε₂ under 2, or under 5 if that zero is sharp."], "structure": {"cell": {"a": 9.878, "b": 3.996, "c": 8.2, "beta": 96.25}, "sites": [["Ag", "4i", 0.0357, 0, 0.3213], ["Ag", "4i", 0.3585, 0, 0.4376], ["Ag", "4i", 0.371, 0, 0.0845], ["Se", "4i", 0.2777, 0, 0.7581], ["F", "2a", 0, 0, 0]], "relaxed_in": "r²SCAN", "starting_structure": "a calculated one from the Alexandria database"}, "values": {"unscreened_plasma_energy_of_free_electrons_eV": 2.3, "least_unscreened_plasma_energy_over_polarisations_eV": 1.62, "polarisation_of_plasmon_and_onset": "in the direction in which the crystal conducts best", "lowest_plasmon_eV": null, "interband_onset_eV": 0.39, "reflectance_percent": {"450 nm": 37, "550 nm": 36, "633 nm": 37, "650 nm": 37}, "permittivity_at_633_nm": {"ε1": 8.3, "ε2": 10}, "interband_ε2": {"0.5 eV": 0.76, "0.75 eV": 2.8, "1 eV": 5.4, "1.25 eV": 8.9, "1.5 eV": 9.6, "2 eV": 10, "3 eV": 10, "5 eV": 6.4}, "colour_CIELAB": {"L*": 67, "a*": 2, "b*": -2, "C*": 3}, "sunlight_absorbed_by_an_opaque_piece_percent": 63, "daylight_through_a_10_nm_film_percent": 39, "width_of_hyperbolic_range_eV": 0.17, "absorption_of_a_small_sphere_in_water_um2_per_um3": {"400 to 700 nm": 13, "700 to 1350 nm": 4.3}, "mean_interband_ε2_from_800_to_2500_nm": 5.7}, "ground_state": {"method": "r²SCAN", "program": "dft", "energy_above_hull_meV_per_atom": 56, "magnetic_order": "none"}, "notes_on_the_results": {"notes": ["The free electrons' plasma energy is 2.30 eV (2.8 along b, 2.4 along a and 1.6 perpendicular to the ab plane). The plasmon is given for light polarised in the direction in which the crystal conducts best. That polarisation's ε₁ first rises through zero at 0.69 eV, but with an ε₂ of 4.2 that is too damped to count as a plasmon. With such a loss a zero counts only if its width is under a fifth of its energy, and this one's width is 0.18 eV, which depends on the assumed damping. That polarisation has no plasmon up to 23 eV.", "Up to 8 eV, the mean ε₂ of the transitions between bands has a local peak of 11 at 1.8 eV. For light polarised in the direction in which the crystal conducts best, the ε₂ of the transitions between bands first reaches 1 at 0.39 eV.", "At 633 nm, depending on the polarisation, the reflectance runs from 33 to 39%, a contrast of 6 points.", "The absorption of a small sphere of it in water has no strong, clear peak between 0.5 and 5 eV, but rises to 49 μm² per μm³ by 5 eV. The sphere's plasmon needs ε₁ near −3.5 and a small ε₂.", "From 0.43 eV to 0.60 eV the crystal is hyperbolic: ε₁ is negative for one polarisation and positive for another, and in both larger in size than ε₂. The loss matters least at 0.47 eV, where ε is −18 + 8.4i along b and 5.9 + 2.8i at 3° from c. Its lower end is set by the positive ε₁, and just beyond it ε is 2.8 + 3.7i along c. Its upper end is set by the negative ε₁, and just beyond it ε is −4.7 + 5.0i along b."]}, "run_times": {"this_property": ["r²SCAN single point with independent-particle optics (9 atoms, 432 k-points, 216-point k-mesh for the optics, 126 bands, k·p interpolation between the k-points): 36 s on 16 vCPUs (AMD EPYC)."]}}